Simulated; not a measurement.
{"material": "amorphous SiO₂/largely crystalline HfO₂ with an oxide layer of 50% V and 50% Y, at 3.6×10¹⁴ cations/cm²", "family": "thinner and thicker dipole layers between amorphous silica and largely crystalline hafnia", "design": {"dopant": "V", "codopant": "Y", "share": 50, "cations": 4}, "added_cations_1e14_per_cm2": {"V": 1.81, "Y": 1.81}, "method": "Learned potentials made this structure. NEP89 quenched the two films, and PET-MAD relaxed them, and then, with every mass set to 25 u, melted the middle of the stack at 5000 K, held it at 3200 K for 4.5 ps, cooled it to 1400 K in 9 ps and then to 100 K, and relaxed it. r²SCAN at 500 eV (PAW, Γ point, dipole correction) then relaxed it for up to 12 steps, towards 0.12 eV/Å. Atoms tagged 0 stayed where the potentials put them, and those tagged 2 moved as one body. The undoped stacks' and crystalline oxides' values were calculated beforehand in the DFT code, with the same PAW files. A threshold shift is the vacuum step of a blank, which is the same stack with a layer of HfO₂, less this stack's. The blank's layer has as many cations as this one. What HSE06 adds to the blank is taken from a blank with eight. No cell was tested for whether bonds still join the silica to the hafnia.", "check_against_measurements": "At this dose the method failed its check. With La, Al and Y, mean shifts from the blank were 0.165 V off, where predicting no shift gives 0.166, though the three came out in the measured order. From the stack with no layer, which wasn't the check's zero, they were 0.05 V off. The measured values were interpolated or scaled from other doses, and the other elements and quantities are unchecked at this one. No measured shift was compared for V. Measured with Y alone, in other stacks: −0.14 V for 0.1 nm of its oxide, and −0.22 V for 0.7 nm (Zheng et al., IEEE Transactions on Electron Devices, 2022).", "limits": "There is no silicon channel, gate metal or fixed charge, and the layer was put at the interface by hand. The potentials have no explicit long-range electrostatics. PET-MAD's energies favour large dipoles more than r²SCAN's do, so it probably exaggerates differences between layers. The slab's free faces can set its gap. The melt's height is fixed by an assumed volume for each oxide, which the added thickness mostly repeats.", "note": "This is one small glass. Its step scatters from glass to glass by 0.6 to 1.2 V, depending on the layer, so only the mean of many is a prediction. A state's shares are as the DFT code divides it among the atoms, and another division would give other shares.", "zero_of_the_shifts": "The blank only adds HfO₂ to HfO₂, which should shift nothing, yet its vacuum step lies 0.21 ± 0.05 V from that of the stack with no layer, for an unknown cause. So the zero of these shifts is unsure by about that much, and those from the blank were mostly more negative than the measured ones. This layer's mean shift is negative from the blank and positive from the stack with no layer, so the calculation doesn't show which way it moves a threshold.", "threshold_shift_of_all_cells_V": {"mean": -0.202, "standard_error": 0.075, "cells": 128, "mean_from_the_stack_with_no_layer": 0.011}, "r2SCAN": {"vacuum_step_hafnia_less_silica_eV": -1.821, "slab_gap_eV": 2.122, "highest_filled_state_shares": {"Si": 0.0, "O": 0.94, "Hf": 0.04, "V": 0.02, "Y": 0.0}, "lowest_empty_state_shares": {"Si": 0.02, "O": 0.26, "Hf": 0.01, "V": 0.7, "Y": 0.01}, "threshold_shift_V": -0.138, "largest_force_left_eV_per_angstrom": 0.114, "dopants": {"V": {"effective_coordination_number": 4.38, "oxygen_bond_angstrom": 1.766, "share_of_its_oxygens_on_Si": 0.33, "share_of_its_oxygens_on_Hf": 0.44}, "Y": {"effective_coordination_number": 4.09, "oxygen_bond_angstrom": 2.238, "share_of_its_oxygens_on_Si": 0.75, "share_of_its_oxygens_on_Hf": 0.12}}, "Si_O_Si_bridges": 42, "oxygens_on_one_Si": 12, "O_O_bonds": 0}, "structure_from_the_learned_potentials": {"cell_angstrom": [10.5, 10.5, 28.0], "elements": "Si Si Si O Si O Si O O O O Si Si Si Si O O Si O Si Si O O Si O Si O O Si O O Si O Si O Si Si O Si Si Si O O O O O O O O Si O O O O Si O O O O O O O O O O O O O O O O O O Hf Hf O O O O O O O O O Hf O O O O O O O O Hf O O O Hf O Hf O O Hf O Hf Hf Hf O O O Hf O O Hf Hf O O Hf O O Hf Hf O O O Hf Hf O O Hf Hf O Hf O O O O Hf Hf O O Hf O O O O V O O O Y O Y O V O", "tags": "101111000111011101011101101001101000010001110000010101001001000001010111211112112111222122212111221211221122222222112222112121111211212112121221111111111111", "positions_angstrom": [[3.061, 8.318, 15.371], [4.583, 10.281, 6.157], [3.1, 5.36, 11.201], [4.583, 8.681, 15.612], [6.942, 3.904, 14.521], [8.296, 3.706, 10.13], [7.96, 3.932, 8.542], [3.571, 0.845, 5.399], [2.392, 4.998, 7.661], [2.852, 7.12, 14.246], [6.038, 6.935, 9.712], [7.256, 7.131, 10.787], [2.43, 1.911, 5.916], [2.318, 0.736, 14.548], [4.06, 2.519, 10.464], [3.129, 1.181, 10.091], [4.439, 0.126, 7.76], [5.669, 6.187, 12.921], [9.932, 1.533, 7.415], [8.749, 2.332, 10.901], [6.161, 1.62, 12.633], [0.382, 7.566, 13.338], [4.771, 2.489, 8.938], [6.485, 9.008, 12.88], [3.163, 3.809, 10.753], [3.667, 1.329, 8.561], [3.072, 6.269, 9.856], [2.744, 3.464, 5.488], [8.448, 7.494, 6.714], [5.446, 7.788, 13.186], [1.999, 5.407, 18.422], [3.612, 7.319, 6.444], [3.794, 1.262, 15.017], [7.721, 10.218, 5.975], [0.664, 5.128, 5.795], [2.115, 6.365, 8.492], [6.062, 6.389, 8.182], [5.894, 0.026, 12.872], [2.249, 4.91, 6.036], [8.604, 1.15, 8.269], [9.87, 1.815, 5.811], [7.181, 8.642, 11.445], [10.452, 8.754, 10.478], [8.706, 6.801, 10.207], [9.361, 3.34, 5.474], [0.924, 1.578, 5.346], [7.606, 2.42, 8.084], [9.434, 7.773, 7.992], [8.337, 8.736, 5.673], [9.987, 7.553, 9.506], [4.711, 6.505, 7.322], [2.186, 9.624, 14.926], [7.852, 10.403, 7.588], [7.264, 0.853, 15.452], [9.651, 4.77, 6.218], [9.295, 4.494, 7.79], [0.673, 6.474, 9.202], [6.132, 10.405, 5.63], [3.072, 6.178, 5.388], [6.971, 6.066, 11.972], [4.128, 8.732, 5.858], [7.008, 7.414, 7.408], [8.808, 6.131, 5.883], [6.715, 4.896, 8.172], [2.352, 7.602, 7.454], [5.006, 0.065, 17.343], [8.712, 0.802, 5.232], [1.728, 0.712, 13.033], [2.51, 1.845, 7.543], [8.916, 1.068, 9.848], [10.074, 6.891, 17.285], [4.374, 5.656, 12.138], [8.625, 1.651, 22.695], [3.123, 7.02, 18.6], [8.171, 10.275, 18.578], [8.424, 3.854, 13.996], [2.196, 7.773, 16.664], [8.594, 3.402, 20.74], [3.972, 1.671, 19.16], [5.022, 2.226, 11.686], [0.94, 8.637, 22.768], [1.757, 0.19, 17.562], [6.787, 3.697, 16.133], [1.82, 5.506, 12.24], [4.749, 5.139, 21.224], [8.628, 8.644, 22.704], [8.592, 10.39, 20.748], [6.037, 2.578, 13.98], [5.869, 3.393, 20.928], [3.379, 1.644, 22.707], [8.598, 6.901, 20.739], [4.536, 8.606, 19.0], [0.624, 6.896, 20.939], [3.298, 3.515, 18.636], [4.592, 3.332, 17.121], [9.773, 5.055, 19.016], [3.38, 8.634, 22.695], [7.338, 6.892, 22.321], [9.842, 8.925, 15.524], [10.005, 5.148, 21.226], [6.018, 5.252, 14.213], [4.56, 6.683, 17.189], [7.333, 3.397, 22.321], [3.346, 6.873, 20.747], [8.416, 6.875, 18.577], [3.388, 10.312, 18.647], [10.005, 8.642, 21.238], [3.339, 10.396, 20.75], [3.34, 3.384, 20.741], [3.378, 5.13, 22.701], [10.005, 1.645, 21.233], [0.938, 1.645, 22.763], [0.935, 5.145, 22.759], [7.336, 10.394, 22.329], [5.809, 8.441, 17.236], [7.14, 8.532, 18.987], [0.617, 3.395, 20.942], [2.09, 10.391, 22.338], [6.189, 8.64, 22.752], [0.618, 10.392, 20.955], [5.809, 5.1, 17.379], [5.495, 1.612, 16.113], [6.184, 5.144, 22.75], [7.584, 1.855, 11.948], [8.625, 5.152, 22.691], [0.418, 5.026, 17.242], [8.424, 3.239, 18.632], [9.647, 3.37, 16.931], [7.609, 8.891, 14.054], [2.088, 6.887, 22.331], [0.464, 8.837, 17.399], [9.693, 8.705, 19.023], [4.748, 1.644, 21.23], [1.65, 3.192, 17.605], [6.186, 1.65, 22.754], [4.532, 5.108, 19.113], [7.07, 6.746, 17.031], [4.756, 8.638, 21.228], [0.416, 1.675, 17.255], [5.864, 10.394, 20.944], [1.942, 8.624, 18.95], [2.089, 3.391, 22.329], [5.87, 6.889, 20.93], [7.292, 1.617, 18.374], [0.828, 5.312, 15.076], [9.384, 0.38, 13.87], [1.385, 6.322, 13.757], [7.556, 9.366, 16.767], [10.099, 2.455, 11.729], [1.119, 1.64, 15.308], [10.051, 2.474, 13.816], [7.254, 4.926, 18.744], [0.247, 9.683, 12.444], [9.902, 1.791, 19.125], [8.481, 9.921, 15.173], [9.657, 0.092, 17.189]]}, "structure_after_r2SCAN": {"cell_angstrom": [10.5, 10.5, 28.0], "elements": "Si Si Si O Si O Si O O O O Si Si Si Si O O Si O Si Si O O Si O Si O O Si O O Si O Si O Si Si O Si Si Si O O O O O O O O Si O O O O Si O O O O O O O O O O O O O O O O O O Hf Hf O O O O O O O O O Hf O O O O O O O O Hf O O O Hf O Hf O O Hf O Hf Hf Hf O O O Hf O O Hf Hf O O Hf O O Hf Hf O O O Hf Hf O O Hf Hf O Hf O O O O Hf Hf O O Hf O O O O V O O O Y O Y O V O", "tags": "101111000111011101011101101001101000010001110000010101001001000001010111211112112111222122212111221211221122222222112222112121111211212112121221111111111111", "positions_angstrom": [[2.99, 8.394, 15.081], [4.583, 10.281, 6.157], [3.137, 5.345, 11.146], [4.496, 8.774, 15.36], [6.996, 3.891, 14.449], [8.262, 3.706, 10.129], [7.96, 3.932, 8.542], [3.571, 0.845, 5.399], [2.392, 4.998, 7.661], [2.796, 7.098, 14.07], [6.029, 6.894, 9.714], [7.262, 7.126, 10.754], [2.43, 1.911, 5.916], [2.392, 0.851, 14.352], [4.062, 2.507, 10.456], [3.139, 1.167, 10.09], [4.439, 0.126, 7.76], [5.691, 6.177, 12.892], [9.932, 1.533, 7.415], [8.73, 2.326, 10.872], [6.162, 1.611, 12.602], [0.362, 7.53, 13.16], [4.771, 2.489, 8.938], [6.47, 9.021, 12.77], [3.167, 3.801, 10.708], [3.667, 1.329, 8.561], [3.103, 6.284, 9.831], [2.744, 3.464, 5.488], [8.448, 7.494, 6.714], [5.471, 7.779, 13.144], [2.0, 5.37, 17.846], [3.612, 7.319, 6.444], [3.853, 1.232, 14.912], [7.721, 10.218, 5.975], [0.664, 5.128, 5.795], [2.115, 6.365, 8.492], [6.062, 6.389, 8.182], [5.839, 0.022, 12.794], [2.249, 4.91, 6.036], [8.604, 1.15, 8.269], [9.87, 1.815, 5.811], [7.102, 8.659, 11.317], [10.488, 8.79, 10.46], [8.73, 6.827, 10.214], [9.361, 3.34, 5.474], [0.924, 1.578, 5.346], [7.606, 2.42, 8.084], [9.434, 7.773, 7.992], [8.337, 8.736, 5.673], [10.003, 7.581, 9.504], [4.711, 6.505, 7.322], [2.15, 9.672, 14.465], [7.852, 10.403, 7.588], [7.312, 0.821, 15.264], [9.651, 4.77, 6.218], [9.295, 4.494, 7.79], [0.683, 6.491, 9.212], [6.132, 10.405, 5.63], [3.072, 6.178, 5.388], [7.004, 6.072, 11.963], [4.128, 8.732, 5.858], [7.008, 7.414, 7.408], [8.808, 6.131, 5.883], [6.715, 4.896, 8.172], [2.352, 7.602, 7.454], [5.014, -0.016, 17.177], [8.712, 0.802, 5.232], [1.771, 0.992, 12.861], [2.51, 1.845, 7.543], [8.895, 1.051, 9.842], [9.995, 6.847, 17.051], [4.394, 5.63, 12.114], [8.438, 1.602, 22.393], [3.014, 7.004, 18.296], [8.039, 10.273, 18.285], [8.454, 3.87, 13.88], [2.143, 7.92, 16.395], [8.407, 3.352, 20.438], [3.89, 1.627, 18.85], [5.029, 2.261, 11.679], [0.753, 8.588, 22.466], [1.646, 0.124, 17.302], [6.889, 3.678, 16.08], [1.802, 5.467, 12.115], [4.562, 5.09, 20.922], [8.441, 8.594, 22.402], [8.405, 10.341, 20.446], [6.064, 2.582, 13.947], [5.682, 3.343, 20.626], [3.192, 1.594, 22.405], [8.41, 6.852, 20.437], [4.402, 8.554, 18.724], [0.437, 6.846, 20.637], [3.209, 3.476, 18.34], [4.521, 3.345, 16.832], [9.626, 4.983, 18.706], [3.193, 8.585, 22.393], [7.151, 6.843, 22.019], [9.907, 8.87, 15.268], [9.817, 5.098, 20.924], [6.032, 5.234, 14.199], [4.474, 6.703, 16.885], [7.146, 3.348, 22.019], [3.158, 6.823, 20.445], [8.292, 6.872, 18.292], [3.296, 10.27, 18.355], [9.818, 8.593, 20.936], [3.152, 10.347, 20.448], [3.153, 3.334, 20.439], [3.191, 5.081, 22.399], [9.818, 1.595, 20.931], [0.751, 1.596, 22.461], [0.748, 5.096, 22.457], [7.149, 10.345, 22.027], [5.728, 8.423, 16.962], [7.001, 8.521, 18.73], [0.43, 3.345, 20.64], [1.902, 10.341, 22.036], [6.002, 8.591, 22.45], [0.431, 10.343, 20.653], [5.691, 5.111, 17.122], [5.615, 1.576, 16.056], [5.996, 5.094, 22.448], [7.591, 1.826, 11.929], [8.438, 5.102, 22.389], [0.286, 4.975, 16.961], [8.249, 3.237, 18.249], [9.572, 3.289, 16.608], [7.69, 8.953, 13.837], [1.901, 6.837, 22.029], [0.366, 8.807, 17.169], [9.54, 8.687, 18.749], [4.561, 1.595, 20.928], [1.386, 3.081, 17.758], [5.999, 1.6, 22.452], [4.381, 5.11, 18.823], [6.988, 6.71, 16.759], [4.569, 8.589, 20.926], [0.312, 1.621, 17.017], [5.677, 10.344, 20.642], [1.802, 8.554, 18.724], [1.902, 3.341, 22.027], [5.683, 6.84, 20.628], [7.051, 1.614, 17.933], [0.737, 5.203, 14.847], [9.531, 0.459, 13.805], [1.335, 6.287, 13.586], [7.539, 9.271, 16.516], [10.112, 2.482, 11.628], [1.227, 1.738, 15.189], [10.217, 2.624, 13.678], [7.101, 4.927, 18.523], [0.401, 9.764, 12.407], [9.582, 1.674, 18.814], [8.57, 9.943, 14.986], [9.549, 0.052, 16.887]]}, "run_times": ["melt and quench of 2 cells with the learned potential PET-MAD, 64 runs (156 atoms): 1,928 to 7,287 s each on 4 vCPUs (AMD EPYC, Intel Xeon).", "r²SCAN relaxation, 128 runs (156 atoms): 80 to 894 s each on 16 vCPUs (AMD EPYC, Intel Xeon).", "HSE06 single point, 4 runs (156 atoms): 507 to 569 s each on 16 vCPUs (AMD EPYC)."]}